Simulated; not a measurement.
{"formula": "CsCdPuS3", "space_group": "Cmcm", "property": "electric field gradients and quadrupole couplings", "method": {"name": "r²SCAN+rVV10", "program": "dft", "known_error": "In our tests on 74 crystals, none a known magnet or with a U, 83 quadrupole couplings lay typically 10% from the measured ones, but small ones can be far off, and in four salts with nearly degenerate d orbitals Fe's Mössbauer splittings were mostly 1.6 to 3 times too large."}, "notes": ["The gradients are for atoms at rest. Vzz is the tensor's principal value of largest size. A coupling is the size of eQVzz/h, for the isotope's tabulated quadrupole moment Q (Stone, IAEA, INDC(NDS)-0833, 2021). A site's number counts its element's sites in the structure's order.", "Spin–orbit coupling is left out, which can move the gradients at and beside Pu. In our tests it moved some heavy elements' by next to nothing, and Bi's in Bi₂Se₃ by over half.", "The gradients are those of the magnetic state, whose order, uneven filling of the orbitals or slight distortion can give a site a gradient or an asymmetry that the structure's symmetry forbids. Where it makes a site's atoms differ, the largest is given. An NQR line leaves out the hyperfine field of that order, which would split it.", "The remaining notes are on the crystal's structure and ground state.", "A partly filled 5f shell has several states in r²SCAN, and a calculation can end in one that is up to 0.1 eV per atom above the lowest, with another gap and another ranking of the magnetic orders.", "r²SCAN puts the filled 5f levels of plutonium too high and the empty ones too low, so the real gap may be much wider than r²SCAN's.", "r²SCAN+rVV10 can choose the wrong magnetic order, or give one to a crystal that really has none."], "caution": "Some of these results are doubtful; see the notes after them.", "structure": {"cell": {"a": 4.204, "b": 15.216, "c": 10.927}, "sites": [["Cs", "4c", 0, 0.2607, 0.25], ["Cd", "4c", 0, 0.5428, 0.25], ["Pu", "4a", 0, 0, 0], ["S", "4c", 0, 0.9438, 0.25], ["S", "8f", 0, 0.3813, 0.5489]], "relaxed_in": "r²SCAN+rVV10", "starting_structure": "a calculated one from the Alexandria database"}, "values": {"sites": {"Cs": {"Vzz_1e21_V_per_m2": 5.18, "asymmetry": 0.21, "isotope": "133Cs", "quadrupole_coupling_size_MHz": 0.429, "highest_NQR_line_MHz": 0.092}, "Cd": {"Vzz_1e21_V_per_m2": -8.87, "asymmetry": 0.15}, "Pu": {"Vzz_1e21_V_per_m2": null}, "S1": {"Vzz_1e21_V_per_m2": -5.87, "asymmetry": 0.94, "Vzz_axis": "along c", "isotope": "33S", "quadrupole_coupling_size_MHz": 9.85, "highest_NQR_line_MHz": 5.6}, "S2": {"Vzz_1e21_V_per_m2": 7.44, "asymmetry": 0.03, "Vzz_axis": "towards a neighbouring Cd", "isotope": "33S", "quadrupole_coupling_size_MHz": 12.5, "highest_NQR_line_MHz": 6.25}}}, "ground_state": {"method": "r²SCAN+rVV10", "program": "dft", "energy_above_hull_meV_per_atom": 1, "magnetic_order": "ferromagnetic", "kind_of_order_is_decided_in_this_method": false}, "notes_on_the_results": {"notes": ["In 10²¹ V/m², Vzz comes out as +12.3 (asymmetry 0.19) at Pu. That isn't given as a value, since the f shell may be partly filled, and this calculation can't be relied on for which of its orbitals are filled.", "By Löwdin's projections, S1's p orbital along the axis of Vzz holds 1.65 electrons, and the two across it 1.59 each on average; S2's p orbital along the axis of Vzz holds 1.53 electrons, and the two across it 1.61 each on average. These counts move charge from anions to cations, so they compare only between sites with like neighbours, and to about 0.03 electron. In our tests an imbalance of under 0.2 electron followed the gradient poorly.", "Where the asymmetry is near 1, Vzz's sign and axis say little.", "The remaining notes are on the crystal's structure and ground state.", "The ground state's moments on plutonium are the spins alone, without the orbital moments that spin–orbit coupling brings. The real moments on plutonium, and their order, may be quite different, or they may vanish.", "The magnetic order is undecided, since the lowest states are too close to rank with confidence."]}, "run_times": {"this_property": ["r²SCAN+rVV10 single point with electric field gradients (12 atoms, 120 k-points, spin-polarised): 54 s on 16 vCPUs (Intel Xeon).", "r²SCAN+rVV10 single point (12 atoms, 120 k-points, spin-polarised): 55 s on 16 vCPUs (Intel Xeon).", "Together these used 29 vCPU-minutes."]}}